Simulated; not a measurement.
{"formula": "Ce3In", "space_group": "Pm-3m", "property": "dilute substitutional solute", "of": {"solute": "Al"}, "method": {"name": "r²SCAN supercell, relaxed in a fixed cell and corrected for its strain", "program": "dft", "known_error": "In pure non-magnetic metals, plain r²SCAN missed 22 measured heats of solution by 0.13 eV on average and up to 0.5, 32 changes of volume by 0.6 Å³ and up to 3.8, with transition metals' the worst, and 18 bindings with a vacancy by 0.07 eV and up to 0.2, and all three heats at saturation were 0.3 to 0.7 eV too high; no compound was checked; no magnet was checked in this functional."}, "notes": ["One atom of Al took the place of one of In or Ce in a ferromagnetic supercell of 48 atoms that repeats every 12.0 Å, and the atoms were relaxed in the fixed cell. Each of two unlike sites was calculated.", "The remaining notes are on the crystal's structure and ground state.", "r²SCAN leaves the 4f electron of trivalent Ce at the Fermi level, which can make an insulator a metal. A partly filled 4f shell has several states in r²SCAN, and a calculation can end in one that is up to 0.1 eV per atom above the lowest.", "r²SCAN can give a metal moments that are too large, or that the real one lacks, and can choose the wrong order."], "values": {"replaces": "In", "heat_of_solution_from_its_element_eV": -0.85, "chemical_potential_of_the_replaced_atom_for_that_heat_from_its_element_eV": -1.36, "heat_of_solution_at_saturation_eV": 0.06, "change_of_volume_Å3_per_solute_atom": -9.1, "solute_moment_μB": -0.1}, "structure": {"cell": {"a": 4.897}, "sites": [["Ce", "3c", 0, 0.5, 0.5], ["In", "1a", 0, 0, 0]], "relaxed_in": "r²SCAN", "starting_structure": "a calculated one from the Materials Project"}, "ground_state": {"method": "r²SCAN", "program": "dft", "energy_above_hull_meV_per_atom": 0, "magnetic_order": "ferromagnetic"}, "notes_on_the_results": {"notes": ["Its heat of solution on In is −0.85 eV, counted from fcc Al (space group Fm-3m), so dissolving it gives off heat. That is for the growth of the host that favours the solute most, with a chemical potential, counted from the element at 0 K, of −1.36 eV for In, in equilibrium with elemental Ce. The heat would be −0.03 eV on Ce, in the growth that favours each. So those differences needn't be site preferences. The Al prefers the site of In to that of Ce by 0.98 eV where the host is grown poorest in In, and the site of In to that of Ce by 0.38 eV where it is poorest in Ce. At saturation the heat on In is 0.06 eV, with chemical potentials, counted from the elements at 0 K, of −0.79 eV for Al and −1.24 eV for In, in equilibrium with solid Ce₃Al from the Materials Project. The higher the heat at saturation, the less dissolves.", "With the Al on In, relaxing moves the nearest atoms: 12 Ce by 0.05 Å inwards. The Al stays on the site, and as nearest neighbours has 12 Ce at 3.42 Å. By the cell's stress and the host's bulk modulus, each atom of Al would shrink the crystal by 9.1 Å³, or 31% of a mean atom's volume. The Al has a moment of 0.15 μB, against the host's. It changes the crystal's net moment by −0.17 μB.", "On Ce the Al would change the volume by −18.1 Å³, has next to no moment, and has 8 Ce at 3.26 Å and 4 In at 3.46 Å.", "No site between the atoms was calculated. Each cell was relaxed again after the Al had been pushed 0.3 Å off its place, so that no symmetry could hold it. That gained no more than 0.02 eV. A lower form may still have been missed. Zero-point motion and the entropy of vibrations are left out."]}, "run_times": {"this_property": ["Choice of a supercell: 2 s on 16 vCPUs (Intel Xeon).", "r²SCAN single point, 3 runs (4 atoms, 1,500 k-points, spin-polarised): 1.8 to 2.9 min each on 4 vCPUs, summing to 6.6 min.", "r²SCAN single point, 2 runs (48 atoms, 5×5×5 k-mesh, spin-polarised): 7.4 to 27 min each on 16 vCPUs.", "r²SCAN single point (48 atoms, 5×5×5 k-mesh, spin-polarised): 15 min on 32 vCPUs (AMD EPYC).", "r²SCAN relaxation in a fixed cell, 7 runs (48 atoms, 18 k-points, spin-polarised): from 3.1 min (3 steps) to 25 min (7 steps) on 16 vCPUs, summing to 72 min.", "Together these used 37 vCPU-hours.", "Its runs, timed or not, include those on the perfect crystal, but not any shared ones behind its elements' energies and its competing phases."]}}